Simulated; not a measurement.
{"formula": "AcMg2NbN4", "space_group": "Pmn2_1", "property": "effective masses", "method": {"name": "r²SCAN without spin–orbit coupling or phonons, as the bare bands' conductivity masses, averaged over each edge's carriers at 300 K", "program": "The DFT code and BoltzTraP2 26.3.1", "known_error": "In our tests against HSE06 with spin–orbit coupling, r²SCAN's mean masses were 8% off for the electrons of 12 semiconductors and 13% off for the holes of nine, which were mostly too light."}, "notes": ["A carrier's mass is the harmonic mean over directions.", "The distance to the next band is the least at one k-point, among the states within 0.1 eV of the edge.", "Spin–orbit coupling on its heavy atoms can change the masses markedly.", "Coordinates of k are in the reciprocal axes of the conventional cell.", "The remaining notes are on the crystal's structure and ground state.", "The gap in r²SCAN is typically 20 to 30% too narrow, by our tests."], "structure": {"cell": {"a": 7.59, "b": 5.842, "c": 5.569}, "sites": [["Mg", "4b", 0.2491, 0.1707, 0], ["Ac", "2a", 0, 0.3106, 0.4873], ["Nb", "2a", 0, 0.7007, 0.0045], ["N", "2a", 0, 0.3643, 0.9628], ["N", "2a", 0, 0.7305, 0.3538], ["N", "4b", 0.2086, 0.8423, 0.8687]], "relaxed_in": "r²SCAN", "starting_structure": "a calculated one from the Alexandria database"}, "values": {"electron_mass_mₑ": 0.58, "electron_masses_by_direction_mₑ": {"along a": 0.44, "along b": 0.69, "along c": 0.69}, "electron_density_of_states_mass_mₑ": 0.6, "effective_density_of_conduction_states_at_300_K_per_cm3": 1.2e+19, "conduction_bottom_at": "Γ", "distance_to_the_next_conduction_band_eV": 0.69, "hole_mass_mₑ": 1.8, "hole_masses_by_direction_mₑ": {"along a": 0.73, "along b": 4.0, "along c": 13}, "hole_density_of_states_mass_mₑ": 4.0, "effective_density_of_valence_states_at_300_K_per_cm3": 2e+20, "valence_top_at": "zone-boundary point k = (0, 0.5, 0)", "distance_to_the_next_valence_band_eV": 0.0}, "ground_state": {"method": "r²SCAN", "program": "dft", "energy_above_hull_meV_per_atom": 2, "magnetic_order": "none"}, "run_times": {"this_property": ["r²SCAN single point with band energies, 2 runs (16 atoms, 36 k-points): 48 s (bands at 45 k-points) and 49 s (bands at 35 k-points) on 4 vCPUs (Intel Xeon).", "r²SCAN single point with band energies, 4 runs (16 atoms, 36 k-points): from 38 s (bands at 245 k-points) to 65 s (bands at 320 k-points) on 16 vCPUs (Intel Xeon), summing to 3.2 min.", "BoltzTraP2, band interpolation and Boltzmann transport (16 atoms, 5 bands, 536 irreducible k-points): 12 s on 4 vCPUs (AMD EPYC).", "Together these used 59 vCPU-minutes."]}}